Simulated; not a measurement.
{"formula": "SbSI", "space_group": "Pnma", "property": "dielectric response", "method": {"name": "r²SCAN perturbation theory for the field, and r²SCAN+rVV10 finite displacements for the vibrations, at 0 K", "program": "dft", "known_error": "In our tests against measurements, in r²SCAN, electronic permittivities of main-group and closed-shell compounds were typically 4% too high (65 crystals), and static ones over 40 were from 6 to 130% too high, the largest worst (8, mostly measured at room temperature)."}, "notes": ["The indices and the reflectance, at normal incidence, hold well below the gap and above the vibrations, and the polarisability is by Clausius and Mossotti's relation. A single permittivity is a mean over directions, and the single index and the reflectance follow from the mean electronic permittivity. The principal indices are listed lowest first, and the birefringence is their spread.", "Tensors have x along a and y in the plane of a and b, and a Born tensor is that of the atom at its site's listed position, with a row for each direction of the field.", "The listed frequencies are harmonic, at Γ and transverse, with each degenerate set given once. Stability away from Γ wasn't calculated.", "The values leave out spin–orbit coupling.", "The remaining notes are on the crystal's structure and ground state.", "The gap in r²SCAN+rVV10 is typically 20 to 30% too narrow, by our tests.", "With spin–orbit coupling a gap in r²SCAN+rVV10 is usually too narrow, so it needn't be nearer the real one than the gap without."], "caution": "The crystal's structure or ground state is in some doubt; see the notes after the results.", "values": {"static_permittivity": 122, "electronic_permittivity": 9.05, "ionic_permittivity": 113, "refractive_index": 3.01, "principal_refractive_indices": [2.528, 2.945, 3.477], "birefringence": 0.949, "reflectance_below_the_gap": 0.251, "electronic_polarisability_Å3_per_formula_unit": 15.7, "static_permittivity_tensor": [[8.49, 0, 0], [0, 340, 0], [0, 0, 17.4]], "electronic_permittivity_tensor": [[6.39, 0, 0], [0, 12.1, 0], [0, 0, 8.68]], "born_charges_e": [{"site": "Sb", "mean": 4.28, "tensor": [[2.06, 0, -0.13], [0, 6.96, 0], [0.97, 0, 3.81]]}, {"site": "S", "mean": -2.21, "tensor": [[-0.95, 0, 0.04], [0, -3.88, 0], [0.99, 0, -1.8]]}, {"site": "I", "mean": -2.06, "tensor": [[-1.11, 0, 0.66], [0, -3.08, 0], [0.97, 0, -2.0]]}], "infrared_active_frequencies_cm-1": [29, 30, 54, 62, 78, 114, 117, 175, 242, 250, 316, 324], "permittivity_that_each_adds": [0.2, 107, 1.19, 0.11, 0.25, 1.13, 0.14, 2.42, 0.34, 0.03, 0.16, 0.08], "other_optical_frequencies_cm-1": [25, 38, 39, 47, 50, 53, 70, 72, 76, 80, 110, 121, 140, 151, 176, 219, 222, 236, 243, 321, 325], "highest_polar_longitudinal_frequency_cm-1": 330}, "measured": ["Measured on SbSI (phase not stated): electronic permittivity 10 (along c, 295 K).", "Measured on SbSI (phase not stated): refractive index 2.7 (single crystal, least principal value, typical value).", "Measured on SbSI (phase not stated): refractive index 3.2 (middle principal value).", "Measured on SbSI (phase not stated): static permittivity 2000 (273 K, at 100 kHz).", "Measured on SbSI (phase not stated): static permittivity 2200 (273 K)."], "structure": {"cell": {"a": 8.635, "b": 4.087, "c": 10.226}, "sites": [["Sb", "4c", 0.1172, 0.25, 0.1241], ["S", "4c", 0.3458, 0.25, 0.455], ["I", "4c", 0.0094, 0.25, 0.673]], "relaxed_in": "r²SCAN+rVV10", "starting_structure": "a calculated one from the Materials Project"}, "ground_state": {"method": "r²SCAN+rVV10", "program": "dft", "energy_above_hull_meV_per_atom": 0, "magnetic_order": "none"}, "notes_on_the_results": {"notes": ["Of the 113 that the ions add to the mean permittivity, 107 comes from the vibration at 30 cm⁻¹ (kinetic energy 55% Sb and 44% I). The lowest vibration that adds 0.1 or more is at 29 cm⁻¹ (51% I, 39% Sb and 10% S), and adds 0.20. The polar vibrations' mean frequency, weighted by what each adds and taken over inverse squares, is 31 cm⁻¹.", "The lowest optical vibration's kinetic energy is 91% Sb, and the highest one's 90% S.", "The structure's symmetry forbids piezoelectricity.", "The remaining notes are on the crystal's structure and ground state.", "The crystal's relaxation began in space group Pna2_1 with 12 atoms in the primitive cell, and ended within 0.03 Å of the higher symmetry of space group Pnma.", "Only estimates put some other structures of this formula higher, so one may still be lower. They rest on stored DFT results in the DFT code's r²SCAN, shifted by a fit to the scale of the DFT code's r²SCAN+rVV10. Only the shift depends on structures that a learned potential relaxed."]}, "run_times": {"this_property": ["r²SCAN+rVV10 finite-difference Γ-point phonons with their ground state (12 atoms, 40 k-points): 81 s on 16 vCPUs (Intel Xeon).", "r²SCAN DFPT permittivity and Born charges with their ground state (12 atoms, 40 k-points, further k-points of its own for the field's response): 52 s on 16 vCPUs (Intel Xeon).", "Together these used 35 vCPU-minutes."]}}